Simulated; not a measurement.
{"formula": "TaSi2", "space_group": "P6_422", "property": "electric field gradients and quadrupole couplings", "method": {"name": "r²SCAN", "program": "dft", "known_error": "In our tests on 74 crystals, 83 quadrupole couplings of various elements lay typically 10% from the measured ones, and within 25% four times in five, though small ones can be far off."}, "notes": ["The gradients are for atoms at rest. Vzz is the tensor's principal value of largest size. A coupling is the size of eQVzz/h, for the isotope's tabulated quadrupole moment Q (Stone, IAEA, INDC(NDS)-0833, 2021).", "Spin–orbit coupling is left out, which can move the gradients at and beside Ta. In our tests it moved some heavy elements' by next to nothing, and Bi's in Bi₂Se₃ by over half."], "caution": "Some of these results are doubtful; see the notes after them.", "values": {"sites": {"Ta": {"Vzz_1e21_V_per_m2": 7.0, "asymmetry": 0.78, "Vzz_axis": "at right angles to c (towards a neighbouring Si)", "isotope": "181Ta", "quadrupole_coupling_size_MHz": 536, "highest_NQR_line_MHz": 107}, "Si": {"Vzz_1e21_V_per_m2": -2.67, "asymmetry": 0.49}}}, "structure": {"cell": {"a": 4.78, "c": 6.555}, "sites": [["Ta", "3c", 0.5, 0, 0], ["Si", "6i", 0.1583, 0.3166, 0]], "relaxed_in": "r²SCAN", "starting_structure": "a measured one from the Crystallography Open Database"}, "ground_state": {"method": "r²SCAN", "program": "dft", "energy_above_hull_meV_per_atom": 0, "magnetic_order": "none"}, "notes_on_the_results": {"notes": ["By Löwdin's projections, Ta's d orbitals hold 4.44 electrons, and dxy + dx²−y² − (dxz + dyz)/2 − dz² is +0.12, with z along the axis of Vzz. These counts move charge from anions to cations, so they compare only between sites with like neighbours, and to about 0.03 electron. A positive imbalance makes Vzz more positive, but uneven p orbitals, which aren't counted, often outweigh it.", "At Si, a coarser mesh of k-points may change the gradient by up to a quarter, or by 0.04 × 10²¹ V/m² where it is small."]}, "run_times": {"this_property": ["r²SCAN single point with electric field gradients (9 atoms, 3,757 k-points): 10 s on 16 vCPUs (AMD EPYC).", "r²SCAN single point with electric field gradients (9 atoms, 1,690 k-points): 20 s on 4 vCPUs (AMD EPYC).", "r²SCAN single point (9 atoms, 968 k-points): 28 s on 4 vCPUs (Intel Xeon).", "Together these used 5.9 vCPU-minutes."]}}